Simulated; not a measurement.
{"formula": "CsBe2H5", "space_group": "P4_132", "property": "band gap", "method": {"name": "HSE06, without phonons or spin–orbit coupling, but for the values that name the coupling", "program": "dft"}, "notes": ["HSE06's band edges were sought on its k-mesh, at points where the ground state's bands lie at or near their edges, and where its own levels pointed to a narrower gap. So a place that symmetry doesn't fix is usually taken from those bands, and is only rough.", "Coordinates of k are in the reciprocal axes of the conventional cell."], "values": {"band_gap_eV": 6.35, "gap_type": "indirect", "valence_top_at": "near k = (0.2, 0, 0)", "conduction_bottom_at": "near k = (0.33, 0, 0)", "least_direct_gap_eV": 6.38, "least_direct_gap_at": "near k = (0.31, 0, 0)", "band_gap_with_spin_orbit_eV": 6.34}, "structure": {"cell": {"a": 7.37}, "sites": [["Cs", "4a", 0.375, 0.375, 0.375], ["Be", "8c", 0.0994, 0.0994, 0.0994], ["H", "8c", 0.759, 0.759, 0.759], ["H", "12d", 0.125, 0.0377, 0.2877]], "relaxed_in": "r²SCAN", "starting_structure": "a guess, made by putting other elements into another crystal's structure, and relaxing or resizing it with learned potentials"}, "ground_state": {"method": "r²SCAN", "program": "dft", "energy_above_hull_meV_per_atom": 0, "band_gap_eV": 5.66, "magnetic_order": "none"}, "notes_on_the_results": {"notes": ["At their nearest, the two edges' k-points lie 0.11 Å⁻¹ apart.", "The gap with spin–orbit coupling is HSE06's, less the 0.01 eV that the coupling takes from the gap in r²SCAN on this structure."], "on_the_method": {"known_error": "In our tests on 19 crystals other than halides to which it gave over 6 eV, HSE06 missed the measured gap, mostly an edge of absorption, by 0.65 eV on average, and was usually too narrow."}}, "run_times": {"this_property": ["HSE06 single point with band energies (32 atoms, 3×3×3 k-mesh, bands at 5 k-points): 11 s on 16 vCPUs (AMD EPYC).", "r²SCAN+SOC single point with band energies (32 atoms, 3×3×3 k-mesh, with a search for the band edges over many further k-points): 33 s on 16 vCPUs (Intel Xeon).", "Together these used 12 vCPU-minutes.", "Of these, the runs added for a study of the band edges with spin–orbit coupling (methods run: r²SCAN+SOC) used 8.8 vCPU-minutes.", "A calculation may also rest on runs that weren't added for it."]}}